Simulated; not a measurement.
{"material": "amorphous SiO₂/largely crystalline HfO₂ with an oxide layer of 75% La and 25% Ac", "family": "dipole layers between amorphous silica and largely crystalline hafnia", "design": {"dopant": "Ac", "codopant": "La", "share": 75}, "added_cations_1e14_per_cm2": {"Ac": 1.81, "La": 5.44}, "method": "Learned potentials made this structure. NEP89 quenched the two films, and PET-MAD relaxed them, and then, with every mass set to 25 u, melted the middle of the stack at 5000 K, held it at 3200 K for 4.5 ps, cooled it to 1400 K in 9 ps and then to 100 K, and relaxed it. r²SCAN at 500 eV (PAW, Γ point, dipole correction) then relaxed it for up to 12 steps, towards 0.12 eV/Å. Atoms tagged 0 stayed where the potentials put them, and those tagged 2 moved as one body. The undoped stacks' and crystalline oxides' values were calculated beforehand in the DFT code, with the same PAW files. A threshold shift is the vacuum step of a blank, which is the same stack with a layer of HfO₂, less this stack's.", "check_against_measurements": "This method missed its check: for six elements, differences between mean shifts were 0.32 V off, where 0.25 was allowed and predicting no change gives 0.44. That supports a large change's direction, and not its size. The other quantities are unchecked. No measured shift was compared for Ac.", "limits": "There is no silicon channel, gate metal or fixed charge, and the layer was put at the interface by hand. The potentials have no explicit long-range electrostatics. PET-MAD's energies favour large dipoles more than r²SCAN's do, so it probably exaggerates differences between layers. The slab's free faces can set its gap. The melt's height is fixed by an assumed volume for each oxide, which the added thickness mostly repeats.", "note": "This is one small glass. Its step scatters from glass to glass by 0.6 to 1.2 V, depending on the layer, so only the mean of many is a prediction. A state's shares are as the DFT code divides it among the atoms, and another division would give other shares.", "zero_of_the_shifts": "The blank only adds HfO₂ to HfO₂, which should shift nothing, yet its vacuum step lies 0.26 ± 0.05 V from that of the stack with no layer, for an unknown cause. So the zero of these shifts is unsure by about that much, and those from the blank were mostly more negative than the measured ones.", "threshold_shift_of_all_cells_V": {"mean": -0.598, "standard_error": 0.068, "cells": 128, "mean_from_the_stack_with_no_layer": -0.333}, "r2SCAN": {"vacuum_step_hafnia_less_silica_eV": -1.508, "slab_gap_eV": 3.334, "highest_filled_state_shares": {"O": 0.94, "Si": 0.03, "Hf": 0.0, "La": 0.01, "Ac": 0.01}, "lowest_empty_state_shares": {"O": 0.42, "Si": 0.0, "Hf": 0.57, "La": 0.0, "Ac": 0.0}, "threshold_shift_V": 0.093, "largest_force_left_eV_per_angstrom": 0.306, "dopants": {"Ac": {"effective_coordination_number": 6.41, "oxygen_bond_angstrom": 2.547, "share_of_its_oxygens_on_Si": 0.36, "share_of_its_oxygens_on_Hf": 0.5}, "La": {"effective_coordination_number": 5.04, "oxygen_bond_angstrom": 2.417, "share_of_its_oxygens_on_Si": 0.62, "share_of_its_oxygens_on_Hf": 0.33}}, "Si_O_Si_bridges": 41, "oxygens_on_one_Si": 14, "O_O_bonds": 0}, "structure_from_the_learned_potentials": {"cell_angstrom": [10.5, 10.5, 30.0], "elements": "O O O O O Si Si O Si Si Si O Si Si O O O Si O Si Si O O Si Si Si O O O O O Si O O O O O O O O Si O O O Si O O O O O O O O Si O O O Si Si O Si Si Si O Si O Si O O O O O Hf O O O Hf O Hf O O O O O O O Hf O O O Hf Hf O O O O Hf O O O O O O Hf Hf O Hf O Hf O O Hf O O Hf Hf O O Hf O Hf O Hf O Hf O Hf O O Hf O Hf O O Hf O O O O O O O Hf Hf O La O O La O Ac O O O O O O La O La O La La Ac", "tags": "10101100000011110010110100110001001100111010000101011100101101001011011021122222121211221221222121211111111222211122211221121112221212122121121111111111111111111111", "positions_angstrom": [[0.326, 9.557, 11.715], [6.463, 9.793, 5.434], [9.797, 9.348, 14.087], [7.145, 3.904, 5.814], [7.891, 5.035, 14.934], [9.283, 0.666, 9.115], [5.062, 9.721, 6.272], [4.737, 3.018, 6.358], [2.286, 0.317, 6.351], [1.471, 7.931, 7.62], [6.609, 5.971, 8.707], [3.157, 4.156, 8.088], [3.042, 6.493, 11.53], [9.516, 10.01, 12.651], [1.216, 8.252, 9.231], [2.01, 6.167, 12.689], [5.326, 6.929, 8.332], [5.747, 4.28, 6.549], [3.425, 8.099, 11.697], [3.699, 2.698, 7.547], [0.065, 8.582, 10.353], [5.258, 5.125, 14.63], [3.79, 0.089, 5.715], [6.617, 4.366, 14.202], [8.681, 3.822, 6.382], [6.807, 9.943, 8.701], [9.573, 9.694, 9.641], [3.27, 0.875, 10.894], [4.597, 8.189, 6.162], [6.177, 4.528, 8.1], [0.676, 4.201, 8.726], [4.083, 2.106, 10.342], [8.748, 3.639, 8.002], [8.982, 10.395, 5.494], [9.454, 1.11, 12.625], [6.781, 5.868, 10.272], [1.889, 9.407, 7.063], [8.011, 6.479, 7.986], [9.826, 2.003, 9.89], [7.629, 0.797, 9.193], [2.219, 4.423, 9.379], [4.516, 2.015, 8.766], [6.904, 4.847, 12.57], [9.978, 0.842, 7.711], [9.97, 1.032, 6.095], [5.452, 10.163, 7.811], [8.366, 7.775, 5.672], [2.766, 3.285, 10.442], [2.732, 6.909, 7.368], [2.827, 0.292, 16.146], [0.962, 0.732, 5.487], [5.442, 2.465, 11.153], [2.969, 10.389, 13.33], [3.846, 9.124, 12.911], [9.45, 2.54, 5.735], [2.49, 1.681, 7.225], [6.483, 7.439, 12.286], [7.912, 9.303, 6.013], [6.595, 8.969, 11.692], [6.478, 9.111, 10.072], [9.066, 6.73, 6.726], [6.09, 5.961, 11.708], [4.341, 6.862, 7.023], [4.889, 5.607, 6.118], [9.867, 8.248, 15.287], [9.337, 5.275, 6.044], [9.744, 3.615, 9.31], [8.015, 9.548, 12.157], [0.046, 7.358, 7.056], [2.449, 5.869, 10.109], [9.148, 4.23, 10.666], [7.828, 9.237, 7.646], [9.61, 9.34, 23.026], [3.947, 0.419, 18.845], [4.076, 8.418, 14.396], [0.222, 0.59, 22.747], [6.941, 7.59, 24.117], [5.79, 2.34, 24.556], [4.35, 2.338, 23.037], [2.982, 9.332, 24.499], [4.091, 9.427, 20.877], [0.537, 5.84, 24.562], [8.993, 4.178, 18.806], [5.79, 5.843, 24.556], [3.348, 2.667, 13.669], [9.548, 2.354, 20.898], [6.942, 4.091, 24.122], [2.98, 5.835, 24.51], [1.839, 1.942, 19.163], [0.223, 4.088, 22.75], [9.607, 2.34, 23.029], [2.564, 7.956, 20.488], [2.944, 0.588, 22.552], [5.47, 4.088, 22.741], [2.981, 2.331, 24.515], [6.848, 5.828, 20.588], [9.608, 5.84, 23.025], [6.238, 3.894, 19.077], [0.538, 2.338, 24.566], [8.38, 7.972, 15.891], [9.091, 9.291, 20.897], [1.391, 9.596, 20.233], [4.198, 2.157, 20.82], [5.502, 2.015, 19.247], [2.464, 6.164, 18.002], [4.777, 8.788, 17.053], [2.933, 8.768, 16.213], [5.471, 7.586, 22.731], [4.353, 5.836, 23.036], [2.947, 7.576, 22.551], [8.229, 2.344, 24.494], [8.318, 7.406, 20.407], [9.592, 0.296, 18.698], [3.856, 4.885, 18.454], [1.69, 7.586, 24.136], [1.688, 4.085, 24.142], [8.198, 4.09, 22.538], [1.794, 6.24, 20.082], [5.612, 5.811, 18.927], [8.197, 0.594, 22.537], [6.938, 0.591, 24.12], [7.052, 2.182, 20.611], [8.435, 0.668, 20.296], [8.229, 9.341, 24.487], [2.783, 0.699, 20.437], [9.55, 7.572, 18.768], [0.14, 9.16, 18.482], [2.945, 4.078, 22.558], [0.539, 9.338, 24.564], [4.354, 9.336, 23.028], [6.624, 2.757, 13.988], [1.69, 0.586, 24.138], [0.789, 5.248, 17.716], [0.226, 7.591, 22.742], [7.858, 4.037, 20.413], [5.79, 9.34, 24.55], [8.23, 5.844, 24.489], [4.195, 7.308, 19.438], [8.2, 7.588, 22.535], [2.169, 8.319, 18.2], [9.424, 5.729, 20.951], [5.468, 0.59, 22.735], [5.216, 9.194, 18.998], [2.888, 1.876, 17.354], [10.408, 6.788, 14.827], [7.615, 2.531, 11.687], [9.932, 7.257, 10.938], [4.828, 2.215, 17.255], [6.121, 7.266, 15.45], [5.384, 9.726, 12.5], [0.667, 4.041, 19.88], [6.606, 6.125, 17.295], [0.433, 8.887, 16.411], [4.504, 5.744, 11.711], [0.717, 3.834, 13.218], [6.594, 0.226, 19.214], [2.954, 6.72, 16.141], [10.098, 5.661, 12.642], [6.744, 8.005, 19.321], [9.091, 5.646, 16.925], [2.157, 3.262, 16.282], [4.675, 1.331, 14.486], [2.586, 4.689, 14.567], [1.529, 1.696, 12.317]]}, "structure_after_r2SCAN": {"cell_angstrom": [10.5, 10.5, 30.0], "elements": "O O O O O Si Si O Si Si Si O Si Si O O O Si O Si Si O O Si Si Si O O O O O Si O O O O O O O O Si O O O Si O O O O O O O O Si O O O Si Si O Si Si Si O Si O Si O O O O O Hf O O O Hf O Hf O O O O O O O Hf O O O Hf Hf O O O O Hf O O O O O O Hf Hf O Hf O Hf O O Hf O O Hf Hf O O Hf O Hf O Hf O Hf O Hf O O Hf O Hf O O Hf O O O O O O O Hf Hf O La O O La O Ac O O O O O O La O La O La La Ac", "tags": "10101100000011110010110100110001001100111010000101011100101101001011011021122222121211221221222121211111111222211122211221121112221212122121121111111111111111111111", "positions_angstrom": [[0.28, 9.381, 11.753], [6.463, 9.793, 5.434], [9.732, 9.141, 14.103], [7.145, 3.904, 5.814], [7.922, 4.931, 14.718], [9.299, 0.654, 9.117], [5.062, 9.721, 6.272], [4.737, 3.018, 6.358], [2.286, 0.317, 6.351], [1.471, 7.931, 7.62], [6.609, 5.971, 8.707], [3.157, 4.156, 8.088], [2.994, 6.458, 11.466], [9.465, 9.84, 12.675], [1.209, 8.242, 9.226], [1.927, 6.093, 12.582], [5.326, 6.929, 8.332], [5.747, 4.28, 6.549], [3.366, 8.053, 11.627], [3.699, 2.698, 7.547], [0.028, 8.508, 10.331], [5.27, 4.939, 14.548], [3.79, 0.089, 5.715], [6.626, 4.221, 14.066], [8.681, 3.822, 6.382], [6.807, 9.943, 8.701], [9.591, 9.697, 9.662], [3.138, 0.75, 10.696], [4.597, 8.189, 6.162], [6.177, 4.528, 8.1], [0.676, 4.201, 8.726], [4.022, 1.996, 10.323], [8.748, 3.639, 8.002], [8.982, 10.395, 5.494], [9.383, 0.937, 12.619], [6.771, 5.88, 10.263], [1.889, 9.407, 7.063], [8.011, 6.479, 7.986], [9.867, 1.986, 9.882], [7.642, 0.792, 9.199], [2.218, 4.387, 9.368], [4.516, 2.015, 8.766], [6.824, 4.704, 12.444], [9.978, 0.842, 7.711], [9.97, 1.032, 6.095], [5.452, 10.163, 7.811], [8.366, 7.775, 5.672], [2.747, 3.232, 10.403], [2.732, 6.909, 7.368], [2.847, -0.144, 16.193], [0.962, 0.732, 5.487], [5.404, 2.217, 11.151], [2.93, 10.333, 13.264], [3.791, 9.05, 12.869], [9.45, 2.54, 5.735], [2.49, 1.681, 7.225], [6.41, 7.34, 12.294], [7.912, 9.303, 6.013], [6.543, 8.872, 11.684], [6.475, 9.089, 10.064], [9.066, 6.73, 6.726], [6.024, 5.88, 11.669], [4.341, 6.862, 7.023], [4.889, 5.607, 6.118], [9.855, 8.001, 15.259], [9.337, 5.275, 6.044], [9.746, 3.603, 9.298], [7.976, 9.377, 12.177], [0.046, 7.358, 7.056], [2.434, 5.853, 10.038], [9.094, 4.18, 10.636], [7.828, 9.237, 7.646], [9.632, 8.805, 22.885], [4.013, -0.076, 18.748], [3.976, 8.221, 14.292], [0.245, 0.055, 22.606], [6.964, 7.055, 23.976], [5.812, 1.805, 24.415], [4.373, 1.803, 22.896], [3.004, 8.797, 24.358], [4.112, 8.898, 20.747], [0.56, 5.306, 24.421], [8.986, 3.758, 18.643], [5.813, 5.308, 24.415], [3.325, 2.732, 13.143], [9.614, 1.834, 20.768], [6.964, 3.556, 23.981], [3.003, 5.3, 24.369], [1.923, 1.487, 19.016], [0.246, 3.554, 22.609], [9.63, 1.806, 22.888], [2.592, 7.437, 20.317], [2.967, 0.054, 22.41], [5.493, 3.553, 22.6], [3.004, 1.796, 24.374], [6.872, 5.345, 20.444], [9.631, 5.306, 22.884], [6.228, 3.392, 19.026], [0.561, 1.803, 24.425], [8.395, 7.702, 15.902], [9.148, 8.759, 20.75], [1.418, 9.108, 20.138], [4.24, 1.628, 20.731], [5.586, 1.473, 19.193], [2.482, 5.674, 17.825], [4.793, 8.321, 16.971], [2.928, 8.386, 16.117], [5.494, 7.052, 22.59], [4.375, 5.301, 22.895], [2.97, 7.041, 22.41], [8.251, 1.809, 24.353], [8.357, 6.887, 20.252], [9.613, -0.176, 18.576], [3.882, 4.382, 18.206], [1.712, 7.051, 23.995], [1.711, 3.55, 24.001], [8.22, 3.555, 22.396], [1.814, 5.724, 19.888], [5.642, 5.286, 18.752], [8.22, 0.059, 22.396], [6.961, 0.056, 23.979], [7.137, 1.684, 20.507], [8.481, 0.154, 20.175], [8.252, 8.806, 24.346], [2.811, 0.198, 20.292], [9.617, 7.051, 18.628], [0.168, 8.697, 18.414], [2.968, 3.543, 22.417], [0.562, 8.803, 24.422], [4.377, 8.802, 22.887], [6.656, 2.618, 13.892], [1.713, 0.051, 23.997], [0.928, 4.586, 17.406], [0.248, 7.056, 22.601], [7.881, 3.566, 20.27], [5.813, 8.805, 24.409], [8.252, 5.309, 24.348], [4.24, 6.776, 19.312], [8.222, 7.053, 22.394], [2.185, 7.826, 18.131], [9.449, 5.204, 20.821], [5.491, 0.055, 22.594], [5.26, 8.678, 18.898], [3.083, 1.465, 17.265], [10.399, 6.558, 14.764], [7.572, 2.368, 11.632], [9.832, 7.174, 10.798], [5.03, 1.678, 17.239], [6.154, 7.011, 15.391], [5.334, 9.632, 12.474], [0.679, 3.54, 19.742], [6.665, 5.654, 17.159], [0.474, 8.568, 16.36], [4.44, 5.678, 11.658], [0.573, 3.741, 13.198], [6.657, -0.322, 19.167], [2.952, 6.336, 16.007], [9.994, 5.575, 12.538], [6.793, 7.495, 19.176], [9.132, 5.265, 16.767], [2.847, 2.597, 15.736], [4.485, 1.452, 14.308], [2.498, 4.507, 14.335], [1.413, 1.581, 12.147]]}, "run_times": ["melt and quench of 2 cells with the learned potential PET-MAD, 64 runs (164 atoms): 1,995 to 6,386 s each on 4 vCPUs (AMD EPYC, Intel Xeon).", "r²SCAN relaxation, 128 runs (164 atoms): 280 to 3,078 s each on 16 vCPUs (AMD EPYC, Intel Xeon).", "HSE06 single point, 4 runs (164 atoms): 790 to 1,304 s each on 16 vCPUs (AMD EPYC, Intel Xeon)."]}